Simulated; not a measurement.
{"formula": "CsRbSeF6", "space_group": "P3m1", "property": "spin–orbit splittings at the band edges", "method": {"name": "r²SCAN with spin–orbit coupling", "program": "dft", "known_error": "In our tests on 11 semiconductors with no atom heavier than tellurium, r²SCAN's split-off energies were typically 5% under the measured ones (in Carrier and Wei, arXiv:cond-mat/0403409), while its gaps are usually too narrow, and its spin splittings have had only one test against measurement (Sakano et al., arXiv:1205.3005)."}, "notes": ["The bands, and so the gap, were made self-consistent with spin–orbit coupling, with no atom moved.", "The remaining notes are on the crystal's structure and ground state.", "The gap of a halide in r²SCAN is typically 25 to 35% too narrow, by our tests."], "structure": {"cell": {"a": 6.218, "c": 4.773}, "sites": [["Cs", "1a", 0, 0, 0], ["Rb", "1b", "1/3", "2/3", 0.4115], ["Se", "1c", "2/3", "1/3", 0.7201], ["F", "3d", 0.4998, 0.5002, 0.9155], ["F", "3d", 0.8056, 0.1944, 0.4838]], "relaxed_in": "r²SCAN", "starting_structure": "a guess, made by putting other elements into another crystal's structure, and relaxing or resizing it with learned potentials"}, "values": {"r²SCAN_gap_without_the_coupling_eV": 4.63, "r²SCAN_gap_with_the_coupling_eV": 4.58, "valence_top_at": "K", "conduction_bottom_at": "Γ", "valence_spin_splitting_meV": 0, "conduction_spin_splitting_meV": 0, "conduction_spin_splitting_coefficient_α_eV_Å": "under 0.05"}, "ground_state": {"method": "r²SCAN", "program": "dft", "energy_above_hull_meV_per_atom": 4, "magnetic_order": "none"}, "notes_on_the_results": {"notes": ["Without the coupling, the conduction edge at Γ has three levels within 723 meV. With it, the second pair of levels there lies 686 meV higher than the first, and the third 891 meV higher. The closest fit to one threefold level has a split-off energy of 368 meV. That doesn't count as a value, since levels so far apart may be unrelated, and fit by chance.", "Without the coupling, the valence edge isn't a threefold level that lies clear of the other bands, so it gets no split-off energy.", "Spins at the valence edge: the band's two branches lie within 1 meV of each other. The edge is a valley away from the k-points at which time reversal makes them meet, so it has no linear coefficient.", "Spins at the conduction edge: the band's two branches lie within 1 meV of each other. Near Γ they have no splitting that is linear in k, or one with a coefficient under 0.05 eV Å."]}, "run_times": {"this_property": ["r²SCAN+SOC single point with band energies (9 atoms, 80 k-points, with a search for the band edges over many further k-points): 13 s on 16 vCPUs (Intel Xeon)."]}}